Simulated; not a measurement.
{"formula": "ZnGe2F6", "space_group": "C2/c", "property": "Bader charges", "method": {"name": "r²SCAN, with Bader's analysis of the density", "program": "our DFT code", "known_error": "In our tests on over 100 crystals, our DFT code's and VASP's mean charges of an element differed by 0.01 e in the median, and by about 0.3 e at most, in perchlorates, where our DFT code's match a calculation with all the electrons."}, "notes": ["A Bader charge is not an oxidation state: in a salt it's usually smaller, and in an alloy it also counts how the atoms share the space.", "Our own script averages the atoms' charges, and gives any maximum of the density on a bond between two like atoms of a non-metal or metalloid to those atoms.", "The remaining notes are on the crystal's structure and ground state.", "The gap of a halide in r²SCAN is typically 25 to 35% too narrow, by our tests."], "values": {"mean_charges_e": {"Zn": 1.53, "Ge": 1.54, "F": -0.77}, "mean_basin_volumes_Å3": {"Zn": 8.8, "Ge": 17.8, "F": 14.6}}, "structure": {"cell": {"a": 9.24, "b": 11.02, "c": 5.406, "beta": 104.39}, "sites": [["Zn", "4e", 0, 0.07, 0.25], ["Ge", "8f", 0.1536, 0.3712, 0.145], ["F", "8f", 0.1011, 0.3731, 0.4565], ["F", "8f", 0.1196, 0.0631, 0.6118], ["F", "8f", 0.139, 0.2014, 0.1584]], "relaxed_in": "r²SCAN", "starting_structure": "a calculated one from the Alexandria database"}, "ground_state": {"method": "r²SCAN", "program": "our DFT code", "energy_above_hull_meV_per_atom": 111, "magnetic_order": "none"}, "run_times": {"this_property": ["Our DFT code, r²SCAN single point with Bader charges (18 atoms, 168 k-points): 12 s on 16 vCPUs (AMD EPYC)."]}}